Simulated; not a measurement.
{"fragment": "Co(tmeda)(CH3)Cl", "formula": "CoC7H19N2Cl", "abbreviations": {"tmeda": "tetramethylethylenediamine, C6H16N2"}, "face": "CoAl(110)", "about": "Part of a network of reactions for the thermal atomic layer deposition of CoAl on itself. The slab was cut from the crystal at rev-vdW-DF2's lattice (a = 2.839 Å), and is 6.2 Å thick, with its lowest 50% of atoms held and Al and Co outermost. It's the face that NiAl and RhAl have lowest in rev-vdW-DF2, and its surface energy is 5% above that of CoAl's own lowest, (210), at the middle of the film's range of chemical potentials. In rev-vdW-DF2's tests of this slab with Cl, CO and an adatom, a finer k-mesh than the energies' moved an energy of adsorption by up to 0.02 eV (0.8%), a wider cell (where the site was the same) by 0.006 eV (0.3%), and more held layers by 0.04 eV (1.9%), where the percentages are of those energies' mean size. The clean slab has no moment in rev-vdW-DF2, but r²SCAN+rVV10 has a magnetic state that is 41 meV an atom lower, which isn't used.", "method": "Plane-wave PAW DFT. rev-vdW-DF2 made the structures and vibrations, from starts that learned potentials proposed, and r²SCAN+rVV10, optB88-vdW and RPBE are single points on those structures. optB88-vdW is close kin to rev-vdW-DF2, so their agreement shows little, and RPBE has no dispersion, so it binds large fragments too weakly. A star marks what is adsorbed. Each fragment is alone in its cell on a clean face, where a film that grows is crowded and rough. Energies are electronic, with no zero-point energy unless they say so. The slab is Al56Co56, with its lowest 56 atoms held, in a cell of 1.60 nm² by 25 Å, with a dipole correction. Its k-mesh is 2×2 shifted for structures and 2×2 shifted for energies, which are extrapolated from a Gaussian smearing of 0.2 eV. Each energy had a search for lower electronic states. rev-vdW-DF2's also tested for a magnet, and the other methods have spin only where it found one. Free molecules and solids were relaxed in rev-vdW-DF2 too, in cells and meshes of their own, and each method has one cutoff for them and the slab. Atoms count as bonded within 1.22 times the sum of their covalent radii plus 0.1 Å, and hollows of different stacking aren't told apart. Wavenumbers are with the slab held still, so by the reduced mass the stretch of a bond to one of its atoms is too low, by up to about half where that atom is much the lighter.", "search": "The learned potential PET-MAD relaxed 112 starts, which were made by docking it at random sites. It then tried 96 changes to the lowest. Another learned potential relaxed 144 more starts. DFT relaxed 4 of the proposed structures.", "known_errors": ["Against 9 binding energies of H, O and small molecules on Ru, Rh and Ir, derived from measurements, the mean absolute error was 0.33 eV (29% of the mean size) in rev-vdW-DF2, 0.49 (43%) in r²SCAN+rVV10, 0.33 (29%) in optB88-vdW and 0.29 (25%) in RPBE. In rev-vdW-DF2, all of them were too strong. RPBE's error is mostly that of NH₃ and two alkanes, which it binds too weakly or not at all. In rev-vdW-DF2, 7 differences between them of over 0.2 eV (0.61 on average) were 25% off, and 100% had the right sign. So rev-vdW-DF2 missed our pass mark (0.2 eV and 25%, with differences under 50% off and 85% right in sign). Trends between faces are barely tested. No measured case had a halogen, a precursor or a large ligand, or was on Mo or a compound.", "In all 26 whole reactions that were checked against tabulated enthalpies (of metal halides, carbonyls and RuO₄), all four methods put the way from the gaseous precursor to the film too far uphill, by a mean 1.6 to 1.9 eV a molecule (47% to 57% of the mean size). Their spread doesn't show this error, and how it's shared among the steps is unknown.", "A random 75 early fragments were searched again, about three times as hard and from another seed. In rev-vdW-DF2 that found a state over 0.1 eV lower (3% of a mean formation energy) in 6 of them, by at most 0.8 eV. The larger ones among them had had about 50 to 65 starts on PET-MAD, where later ones have 112."], "first_starts_that_became_something_else_on_PET-MAD": {"Co(tmeda)(CH2)* + Cl* + H*": 19, "Co(tmeda)(CH3)* + Cl*": 10, "Co(tmeda)(CH2)Cl* + H*": 4, "CoH(tmeda)(CH2)Cl*": 4, "others": 2}, "formation_energy_eV": {"reaction": "Co(solid) + 7 CH4(g) + 2 NH3(g) + HCl(g) → Co(tmeda)(CH3)Cl* + 8 H2(g)", "rev-vdW-DF2": 4.61, "optB88-vdW": 4.52, "RPBE": 8.46, "range": "3.94 eV, 67% of their mean size (0.09 eV without RPBE)", "signs": "agree"}, "in_rev-vdW-DF2": {"bonded": "Co to 2 Al and 1 Co; C to 1 Al and 1 Co; H to 1 Co (×2); Cl to 1 Al and 2 Co", "bonds_to_the_slab_Å": {"Co1–Al(s)": [2.39, 2.48], "Co1–Co(s)": [2.69], "C2–Co(s)": [2.04], "C2–Al(s)": [2.51], "H3–Co(s)": [1.74], "H4–Co(s)": [1.59], "Cl30–Co(s)": [2.31, 2.37], "Cl30–Al(s)": [2.72]}, "own_bonds_Å": {"Co1–C2": 1.93, "C2–H3": 1.19, "C2–H4": 1.26, "Co1–N10": 2.18, "C6–N10": 1.48, "N10–C11": 1.48, "N10–C15": 1.49, "C15–C18": 1.52, "C18–N21": 1.48, "N21–C22": 1.48, "N21–C26": 1.47, "Co1–Cl30": 2.38}, "bader_charge_e": -0.94, "bader_charges_e": {"Co1": 0.06, "C2": -0.44, "C6": 0.28, "N10": -0.92, "C11": 0.3, "C15": 0.3, "C18": 0.32, "N21": -0.93, "C22": 0.3, "C26": 0.3, "Cl30": -0.61}, "work_function_eV": {"clean": 5.01, "with_it": 3.48}, "d_band_centre_of_the_bonded_atoms_when_clean_eV": -0.72, "moment_of_the_cell_μB": 1.52, "largest_move_of_a_slab_atom_Å": 0.18, "wavenumbers_cm-1": "54 64 69 82 101 109 143 155 164 184 201 211 223 229 245 262 268 279 293 305 325 343 380 384 440 446 460 474 489 555 576 620 741 762 783 915 936 946 981 993 1004 1025 1050 1080 1082 1100 1141 1163 1188 1219 1227 1265 1270 1334 1367 1384 1386 1401 1409 1418 1421 1428 1431 1432 1440 1442 1449 1452 1455 1459 1491 1723 2006 2840 2874 2884 2888 2890 2893 2902 2971 2972 2973 2985 2993 2996 3027 3046 3053 3055", "poses_and_their_eV_above_it_on_the_structures_mesh": [["Co to 2 Al and 1 Co; C to 1 Al and 1 Co; H to 1 Co (×2); Cl to 1 Al and 2 Co", 0.0], ["Co to 2 Al and 1 Co; C to 1 Al and 1 Co; H to 1 Co (×2); Cl to 1 Al and 2 Co", 0.02], ["Co to 1 Al and 2 Co; C to 1 Co; H to 1 Co; Cl to 2 Al and 1 Co", 0.07]], "structure_Å": "Co1 0.00 0.00 1.83; C2 -1.80 0.66 1.67; H3 -2.78 0.01 1.50; H4 -1.91 1.88 1.33; H5 -2.08 0.98 2.70; C6 0.23 -2.72 3.34; H7 1.31 -2.64 3.16; H8 0.06 -3.31 4.26; H9 -0.24 -3.23 2.48; N10 -0.37 -1.37 3.49; C11 -1.81 -1.59 3.73; H12 -2.34 -0.65 3.93; H13 -1.95 -2.27 4.59; H14 -2.25 -2.06 2.84; C15 0.25 -0.71 4.66; H16 -0.08 -1.21 5.59; H17 1.34 -0.85 4.58; C18 -0.08 0.77 4.72; H19 0.31 1.20 5.67; H20 -1.17 0.91 4.75; N21 0.45 1.50 3.55; C22 1.89 1.76 3.72; H23 2.06 2.43 4.58; H24 2.45 0.83 3.89; H25 2.28 2.24 2.81; C26 -0.20 2.83 3.46; H27 -1.29 2.73 3.34; H28 0.20 3.36 2.59; H29 0.00 3.42 4.37; Cl30 2.27 -0.70 1.79; Al(s) 1.21 0.93 -0.11; Al(s) -1.04 -0.96 -0.09; Co(s) -1.14 1.56 -0.04; Co(s) -3.36 0.03 -0.14; Co(s) 3.52 -0.06 -0.13; Co(s) 1.31 -1.62 -0.09"}, "doubts": ["Some of these results are doubtful; see the notes after them."], "notes_on_the_results": {"doubts": ["It has a moment, but r²SCAN+rVV10 would make the whole slab a magnet. So that method ran without spin, and its energy includes rev-vdW-DF2's change with spin, of -0.05 eV.", "The solid metal has r²SCAN+rVV10's own change with spin, which is larger than rev-vdW-DF2's. So no energy against it is given in that method where the surface takes rev-vdW-DF2's.", "In DFT 1 of its 4 starts didn't stay whole, and the lowest of those became Co(tmeda)Cl* + CH3*, so this minimum may be a high and short-lived one, whose energy is no guide to how strongly the face binds it."]}, "run_times": ["a search for a fragment's poses with the learned potential PET-MAD (142 atoms): 1,582 s on 16 vCPUs (Intel Xeon).", "relaxations with a learned potential, and not DFT (142 atoms): 61 s on one shared H100.", "rev-vdW-DF2 relaxation of a slab, 5 runs (112 to 142 atoms): 90 to 3,717 s each on 16 vCPUs (AMD EPYC, Intel Xeon).", "rev-vdW-DF2 single point on a slab, with a search for lower electronic states, 4 runs (112 to 142 atoms): 39 to 1,243 s each on 16 vCPUs (AMD EPYC, Intel Xeon).", "r²SCAN+rVV10 single point on a slab, with a search for lower electronic states, 2 runs (112 to 142 atoms): 229 to 507 s each on 16 vCPUs (AMD EPYC, Intel Xeon).", "optB88-vdW single point on a slab, with a search for lower electronic states, 2 runs (112 to 142 atoms): 59 to 922 s each on 16 vCPUs (AMD EPYC).", "RPBE single point on a slab, with a search for lower electronic states, 2 runs (112 to 142 atoms): 37 to 3,743 s each on 16 vCPUs (AMD EPYC, Intel Xeon).", "rev-vdW-DF2 force constants of an adsorbate by finite differences in the DFT code, 5 runs (142 atoms): 1,808 to 5,257 s each on 16 vCPUs (AMD EPYC, Intel Xeon)."]}